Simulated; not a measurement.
{"formula": "In14GaBi", "space_group": "P4/mmm", "property": "plasma frequency and Fermi velocity", "method": {"name": "r²SCAN", "program": "The DFT code and BoltzTraP2 26.3.1", "known_error": "In our tests on 28 metals, its plasma frequencies missed the measured ones by 13% in the median and were mostly too high, most of all in the magnets Fe and FeSn, at 1.7 and 2.6 times the measured."}, "notes": ["BoltzTraP2 interpolated the bands from 16464 irreducible k-points. The sums over the Fermi surface are at 300 K, without spin–orbit coupling. The plasma frequency is Drude's, unscreened. All electrons are taken to have one mean free path λ, which isn't calculated. Correlations that make electrons heavier are left out."], "structure": {"cell": {"a": 6.884, "c": 8.9}, "sites": [["In", "1a", 0, 0, 0], ["In", "1c", 0.5, 0.5, 0], ["In", "2e", 0, 0.5, 0.5], ["In", "2f", 0, 0.5, 0], ["In", "8r", 0.2428, 0.2428, 0.2516], ["Ga", "1b", 0, 0, 0.5], ["Bi", "1d", 0.5, 0.5, 0.5]], "relaxed_in": "r²SCAN", "starting_structure": "a calculated one from the Alexandria database"}, "values": {"plasma_frequency_eV": 7.32, "rms_fermi_velocity_1e5_m_per_s": 11.0, "resistivity_times_mean_free_path_1e-16_ohm_m2": 10.8, "lowest_plasma_frequency_eV": 7.16, "highest_plasma_frequency_eV": 7.4, "resistivity_times_mean_free_path_along_best_axis_1e-16_ohm_m2": 10.5, "resistivity_times_mean_free_path_along_worst_axis_1e-16_ohm_m2": 11.5}, "ground_state": {"method": "r²SCAN", "program": "dft", "energy_above_hull_meV_per_atom": 60, "magnetic_order": "none"}, "notes_on_the_results": {"notes": ["The plasma frequency is 7.40 eV in the ab plane and 7.16 along c, with a root mean square of 7.32. On their own k-mesh, these sums have 0.44 states per eV and atom at the Fermi level.", "The resistivity times λ is 10.5 × 10⁻¹⁶ Ω m² in the ab plane and 11.5 along c, with a harmonic mean of 10.8."]}, "run_times": {"this_property": ["r²SCAN single point with band energies, 31 runs (16 atoms, 96 k-points): from 9 s (bands at 30 k-points) to 2.3 min (bands at 1,372 k-points) on 16 vCPUs, summing to 35 min.", "BoltzTraP2, band interpolation and Boltzmann transport, 6 runs (16 atoms): from 6 s (12 bands, 30 irreducible k-points) to 49 s (13 bands, 2,205 irreducible k-points) on 4 vCPUs (AMD EPYC), summing to 2.0 min.", "BoltzTraP2, band interpolation and Boltzmann transport, 2 runs (16 atoms, 13 bands): 3.7 min (6,000 irreducible k-points) and 27 min (16,464 irreducible k-points) on 32 vCPUs.", "Together these used 26 vCPU-hours."]}}